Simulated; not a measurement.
{"formula": "Na2CdIrF8", "space_group": "Cmmm", "property": "band gap", "method": {"name": "HSE06, without phonons or spin–orbit coupling", "program": "dft", "known_error": "In our one test on a magnet of a 4d or 5d metal HSE06's gap was about 2 eV wider than the measured one, and in 44 magnetic insulators of 3d metals it missed by 0.7 eV on average."}, "notes": ["Whether the gap is direct is judged in the zone of the magnetic cell, which is twice as large as the crystal's primitive cell and folds its bands.", "Spin–orbit coupling, which is left out, may change this gap.", "An atomic sphere holds only a third to three quarters of a 4d or 5d ion's spin.", "The remaining notes are on the crystal's structure and ground state.", "The magnetic orders were compared without spin–orbit coupling, which is strong on Ir, and can change which is lowest.", "r²SCAN can choose the wrong magnetic order, or give one to a crystal that really has none."], "caution": "The crystal's structure or ground state is in some doubt; see the notes after the results.", "structure": {"cell": {"a": 6.929, "b": 7.118, "c": 6.964}, "sites": [["Na", "4k", 0, 0, 0.2466], ["Cd", "2b", 0.5, 0, 0], ["Ir", "2c", 0.5, 0, 0.5], ["F", "4g", 0.2018, 0, 0], ["F", "4h", 0.2222, 0, 0.5], ["F", "8n", 0, 0.319, 0.2887]], "relaxed_in": "r²SCAN", "starting_structure": "a calculated one from the Alexandria database"}, "values": {"band_gap_eV": 2.21, "gap_type": "indirect", "least_direct_gap_eV": 2.24, "band_gap_with_spin_orbit_eV": null, "sizes_of_the_largest_moments_within_atomic_spheres_μB": {"Ir": 0.54}}, "ground_state": {"method": "r²SCAN", "program": "dft", "energy_above_hull_meV_per_atom": 57, "band_gap_eV": 0.51, "band_gap_with_spin_orbit_eV": 0.56, "magnetic_order": "antiferromagnetic", "kind_of_order_is_decided_in_this_method": false}, "notes_on_the_results": {"notes": ["HSE06 with spin–orbit coupling isn't set up here for magnets. The change that the coupling makes in r²SCAN would leave a gap of 2.26 eV, but what it does to this partly filled shell there needn't hold in HSE06.", "The remaining notes are on the crystal's structure and ground state.", "The crystal's relaxation began in space group P2/m with 12 atoms in the primitive cell, and ended within 0.03 Å of the higher symmetry of space group Cmmm.", "The magnetic order is undecided, since the lowest states are too close to rank with confidence.", "The gap depends on the order: in r²SCAN and on the same k-points, another state, with a net moment of 1.0 μB per formula unit, has a gap that is 0.09 eV narrower."]}, "run_times": {"this_property": ["HSE06 single point with band energies (24 atoms, 3×3×3 k-mesh, bands at 6 k-points, spin-polarised): 63 s on 16 vCPUs (Intel Xeon)."]}}